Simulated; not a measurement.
{"formula": "Mg3FeO4", "space_group": "C2/m", "property": "orbital make-up of the electronic states", "method": {"name": "r²SCAN+U (U = 2.5 eV on Fe), with Löwdin's projections of the states", "program": "our DFT code", "known_error": "In our tests on eleven compounds of Cr to Ni, VASP's U, which acts on other orbitals than our DFT code's, gave the d states 1 to 9 points more of the valence edge, in one made the lowest empty state another band's, and moved the d states' centre up by up to 0.4 eV and the anion's p down by up to 0.6 in the five where those were compared, while another choice of orbitals often changes a share by 10 to 60% of itself."}, "notes": ["Our DFT code projects the states on free atoms' orbitals, made orthogonal by Löwdin's method, and our own script averages over energy, so counts and shares are approximate.", "A shell's centre is the mean energy of the middle 80% of its filled states, over all its element's atoms, and its marks are the means around their 10% and 90% points. Its count includes its share of the bonds, so a formally empty shell has one too.", "What a shell has below the lowest energy that is counted, as in the 2s bands of N, O and F, is left out, so its count can be short.", "Energies are from the valence-band top, and states are counted down to −12 eV. A shell may have gaps between its marks, so its centre is a mean and needn't be a level. Weight in a distant band can pull a mark far out, and the centre too.", "The U lowers the filled states of the shell that it acts on and raises the empty ones, so these figures depend on its size.", "The shares of the highest filled and the lowest empty state are means over any states that are degenerate with them. Those within 0.3 eV can differ, since a flatter band nearby can outweigh that state.", "The rest of the states lies in shells that aren't named, such as most elements' outer s, or in no orbital, as between the atoms. At the lowest empty state it is so large that the named shells are a poor description. Most metals' empty p shells aren't projected on, so their neighbours' counts and shares take in part of that weight.", "The remaining notes are on the crystal's structure and ground state.", "In our tests on oxides, the gap in r²SCAN with a U missed measured ones by 0.5 eV on average, and was about as often too wide as too narrow.", "r²SCAN+U can choose the wrong magnetic order, or give one to a crystal that really has none.", "With a U, an order of the d orbitals can distort a crystal far more than it really does."], "caution": "The crystal's structure or ground state is in some doubt; see the notes after the results.", "structure": {"cell": {"a": 5.986, "b": 8.556, "c": 2.986, "beta": 91.38}, "sites": [["Mg", "2a", 0, 0, 0], ["Mg", "4f", 0.25, 0.25, 0.5], ["Fe", "2b", 0, 0.5, 0], ["O", "4g", 0, 0.2435, 0], ["O", "4i", 0.2446, 0, 0.518]], "relaxed_in": "r²SCAN+U (U = 2.5 eV on Fe)", "starting_structure": "a calculated one from the Alexandria database"}, "values": {"filled_shells": {"Fe 3d": {"electrons_per_atom": 6.2, "centre_eV": -3.38, "lower_mark_eV": -6.1, "upper_mark_eV": -0.3}, "O 2p": {"electrons_per_atom": 5.5, "centre_eV": -3.9, "lower_mark_eV": -6.0, "upper_mark_eV": -2.1}}, "shares_within_0.3_eV_of_the_valence_band_top_percent": {"Fe 3d": 87, "O 2p": 12, "the rest": 1}, "shares_within_0.3_eV_of_the_conduction_band_bottom_percent": {"Fe 3d": 91, "O 2p": 4, "the rest": 5}, "shares_of_the_highest_filled_state_percent": {"Fe 3d": 87, "O 2p": 12, "the rest": 1}, "shares_of_the_lowest_empty_state_percent": {"Fe 3d": 4, "O 2p": 2, "the rest": 95}}, "ground_state": {"method": "r²SCAN+U", "program": "our DFT code", "energy_above_hull_meV_per_atom": 13, "magnetic_order": "antiferromagnetic"}, "notes_on_the_results": {"notes": ["The remaining notes are on the crystal's structure and ground state.", "The crystal's relaxation began in space group Cmmm with 8 atoms in the primitive cell, and didn't keep that symmetry.", "The lowest calculated mixture of competing phases rests on the fitted energy of Fe, with which that metal's compounds are usually off by 0.1 eV for each of its atoms, and seldom by over 0.3. Alloys and other metal-rich compounds of Fe are left out in r²SCAN+U, and one of them might lower the mixture.", "The electrons with a U may settle in several states, and this is the lowest that a search found in this cell."]}, "run_times": {"this_property": ["Our DFT code, r²SCAN+U single point with density of states (16 atoms, 5×5×5 k-mesh, 1,440-point k-mesh for the density of states, spin-polarised): 46 s on 16 vCPUs (AMD EPYC)."]}}